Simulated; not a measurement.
{"formula": "Nb4AlC2S", "space_group": "P-6m2", "property": "orbital make-up of the electronic states", "method": {"name": "r²SCAN, with Löwdin's projections of the states", "program": "our DFT code", "known_error": "In our tests on 61 crystals, our DFT code and VASP agreed within 0.05 eV on a centre and 1 point on a share nine times in ten, but another choice of orbitals often changes a share by 10 to 60% of itself, and typically moves a centre by 0.1 eV, or by 0.3 for an early metal's d and 0.7 for a metal's p."}, "notes": ["Our DFT code projects the states on free atoms' orbitals, made orthogonal by Löwdin's method, and our own script averages over energy, so counts and shares are approximate.", "A shell's centre is the mean energy of the middle 80% of its filled states, over all its element's atoms, and its marks are the means around their 10% and 90% points. Its count includes its share of the bonds, so a formally empty shell has one too.", "Energies are from the Fermi level, and states are counted down to −17 eV. A shell may have gaps between its marks, so its centre is a mean and needn't be a level. Weight in a distant band can pull a mark far out, and the centre too.", "Densities of states are of both spins, and are converged to about 5%, except beside narrow peaks and in dips. Those at the Fermi level are averaged over about 0.1 eV, so beside a steep edge they take in its tail.", "The rest of the states lies in shells that aren't named, such as most elements' outer s, or in no orbital, as between the atoms. Most metals' empty p shells aren't projected on, so their neighbours' counts and shares take in part of that weight."], "structure": {"cell": {"a": 3.21, "c": 12.727}, "sites": [["Nb", "2g", 0, 0, 0.3583], ["Nb", "2h", "1/3", "2/3", 0.1741], ["Al", "1a", 0, 0, 0], ["C", "2i", "2/3", "1/3", 0.2646], ["S", "1d", "1/3", "2/3", 0.5]], "relaxed_in": "r²SCAN", "starting_structure": "a calculated one from the Open Quantum Materials Database"}, "values": {"filled_shells": {"Nb 4d": {"electrons_per_atom": 4.1, "centre_eV": -3.67, "lower_mark_eV": -8.7, "upper_mark_eV": -0.7}, "Al 3p": {"electrons_per_atom": 2.1, "centre_eV": -2.95, "lower_mark_eV": -6.5, "upper_mark_eV": -1.3}, "C 2p": {"electrons_per_atom": 3.2, "centre_eV": -4.91, "lower_mark_eV": -6.3, "upper_mark_eV": -3.6}, "S 3p": {"electrons_per_atom": 4.5, "centre_eV": -5.89, "lower_mark_eV": -7.8, "upper_mark_eV": -3.4}}, "states_at_the_fermi_level_per_eV_per_atom": 0.29, "mean_states_per_eV_per_atom_in_ranges_from_the_fermi_level": {"−1.5 to 0 eV": 0.32, "−0.3 to 0 eV": 0.33, "0 to 0.3 eV": 0.37, "0 to 1.5 eV": 0.6}, "shares_at_the_fermi_level_percent": {"Nb 4d": 81, "C 2p": 5, "Al 3p": 5, "S 3p": 4, "the rest": 6}, "states_at_the_fermi_level_per_eV_per_atom_of_its_element": {"Nb 4d": 0.46, "Al 3p": 0.11, "C 2p": 0.06, "S 3p": 0.087}}, "ground_state": {"method": "r²SCAN", "program": "our DFT code", "energy_above_hull_meV_per_atom": 30, "magnetic_order": "none"}, "notes_on_the_results": {"notes": ["Within 1.5 eV of the Fermi level the density of states, per eV and atom and averaged over about 0.1 eV, is highest (0.80) at +1.45 eV. Within 1.5 eV of the Fermi level it is lowest (0.22) at −1.25 eV."]}, "run_times": {"this_property": ["Our DFT code, r²SCAN single point with density of states (8 atoms, 507 k-points, 3,456-point k-mesh for the density of states): 57 s on 4 vCPUs (AMD EPYC)."]}}